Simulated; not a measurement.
{"formula": "KBa4Bi3O", "space_group": "I4/mcm", "property": "spin–orbit splittings at the band edges", "method": {"name": "r²SCAN with spin–orbit coupling", "program": "dft", "known_error": "In our tests on 11 semiconductors with no atom heavier than tellurium, r²SCAN's split-off energies were typically 5% under the measured ones (in Carrier and Wei, arXiv:cond-mat/0403409), while its gaps are usually too narrow, and its spin splittings have had only one test against measurement (Sakano et al., arXiv:1205.3005)."}, "notes": ["The bands, and so the gap, were made self-consistent with spin–orbit coupling, with no atom moved.", "The crystal has an inversion, which with time reversal keeps every level twofold, so no band's spins are split.", "Coordinates of k are in the reciprocal axes of the conventional cell.", "The remaining notes are on the crystal's structure and ground state.", "Without spin–orbit coupling, the gap in r²SCAN+rVV10 of a compound of Pb, Bi or Po can be far wider than the real one, as it is in PbTe and Bi₂Te₃.", "With spin–orbit coupling a gap in r²SCAN+rVV10 is usually too narrow, so it needn't be nearer the real one than the gap without."], "values": {"r²SCAN_gap_without_the_coupling_eV": 1.09, "r²SCAN_gap_with_the_coupling_eV": 0.87, "valence_top_at": "Γ", "conduction_bottom_at": "near k = (0.29, 0.24, 0.03)", "valence_spin_splitting_meV": 0, "valence_spin_splitting_coefficient_α_eV_Å": 0, "conduction_spin_splitting_meV": 0, "conduction_spin_splitting_coefficient_α_eV_Å": 0}, "structure": {"cell": {"a": 8.984, "c": 16.712}, "sites": [["K", "4c", 0, 0, 0], ["Ba", "16l", 0.1563, 0.6563, 0.1555], ["Bi", "4a", 0, 0, 0.25], ["Bi", "8h", 0.3794, 0.8794, 0], ["O", "4b", 0, 0.5, 0.25]], "relaxed_in": "r²SCAN+rVV10", "starting_structure": "a measured one from the Crystallography Open Database"}, "ground_state": {"method": "r²SCAN+rVV10", "program": "dft", "energy_above_hull_meV_per_atom": 0, "magnetic_order": "none"}, "notes_on_the_results": {"notes": ["Without the coupling, neither edge is a threefold level that lies clear of the other bands, so no split-off energy is given."]}, "run_times": {"this_property": ["r²SCAN single point, 2 runs (18 atoms): 17 s (16 k-points) and 24 s (75 k-points) on 4 vCPUs (AMD EPYC).", "r²SCAN single point with band energies, 2 runs (18 atoms, 16 k-points): 12 s (bands at 31 k-points) and 14 s (bands at 33 k-points) on 16 vCPUs (AMD EPYC).", "r²SCAN single point with band energies, 2 runs (18 atoms, 16 k-points): 18 s (bands at 6 k-points) and 27 s (bands at 15 k-points) on 4 vCPUs (AMD EPYC).", "r²SCAN+SOC single point with band energies (18 atoms, 16 k-points, with a search for the band edges over many further k-points): 52 s on 16 vCPUs (AMD EPYC).", "Together these used 27 vCPU-minutes."]}}